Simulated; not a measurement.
{"formula": "Rb2Be3S4", "space_group": "Ibam", "property": "relaxed structure and formation energy", "method": {"name": "r²SCAN", "program": "dft", "known_error": "On compounds other than oxides and halides in our tests, it missed measured formation enthalpies by 0.06 eV per atom and volumes by 1.6% on average. Its competing phases and elements may have used any of our builds. Put on one zero, their energies agreed within 0.13 meV per atom in nine of ten, but about one magnetic run in fifty ended in another state."}, "notes": ["A learned potential took the relaxation's first steps, and DFT finished it. No distortion of lower symmetry was looked for, except any that an order of spins or orbitals brings, so the crystal may be unstable against one.", "The hull is built from a list of measured and predicted phases of these elements, in the same method. Most of those were relaxed by a learned potential and then loosely by DFT, which in a few left the potential's cell as it was.", "A label such as Be1 counts that element's sites, in the structure's order.", "The formation energy is relative to bcc Rb, hcp Be and orthorhombic S₈.", "Our list of phases has no other structure of this formula, so none was compared.", "The gap in r²SCAN is typically 20 to 30% too narrow, by our tests."], "values": {"formation_energy_eV_per_atom": -1.301, "energy_above_hull_meV_per_atom": 0, "cohesive_energy_eV_per_atom": 4.05, "band_gap_eV": 3.82, "gap_is_direct": false, "least_direct_gap_eV": 3.85, "density_g_per_cm3": 3.0, "volume_Å3_per_atom": 20.04, "magnetic_order": "none", "dimensions_of_bonding": 3, "is_polar": false, "nearest_neighbours_Å": {"Be–S": 2.13, "Rb–S": 3.34}, "neighbours": {"Rb": "8 S at 3.34 to 3.44 Å [RbS₈ cube]", "Be1": "4 S at 2.14 Å [BeS₄ tetrahedron, angles 101 to 115°]", "Be2": "4 S (2 at 2.13 and 2 at 2.14 Å) [BeS₄ tetrahedron, angles 101 to 120°]", "S": "3 Be (1 at 2.13 and 2 at 2.14 Å) and 4 Rb at 3.34 to 3.44 Å"}, "shortest_distances_of_other_pairs_Å": {"Be–Be": 2.65, "Rb–Rb": 3.52, "Rb–Be": 3.73}, "lowest_mixture_of_other_formulas": [{"formula": "Rb2BeS2", "space_group": "P2_1/c", "share_of_atoms": 0.556, "formation_energy_eV_per_atom": -1.321, "structure_is_by_analogy": true}, {"formula": "BeS", "space_group": "F-43m", "share_of_atoms": 0.444, "formation_energy_eV_per_atom": -1.222, "structure_is_from": "the Materials Project"}], "energy_above_that_mixture_meV_per_atom": -24}, "structure": {"cell": {"a": 5.258, "b": 10.355, "c": 13.254}, "sites": [["Rb", "8j", 0.2337, 0.3784, 0], ["Be", "4a", 0, 0, 0.25], ["Be", "8g", 0, 0.2646, 0.25], ["S", "16k", 0.225, 0.1324, 0.1633]], "relaxed_in": "r²SCAN", "before_relaxation": {"source": "a guess, made by putting other elements into another crystal's structure, and relaxing or resizing it with learned potentials", "space_group": "Ibam", "cell": {"a": 5.251, "b": 10.342, "c": 13.241}, "sites": [["Rb", "8j", 0.2327, 0.3784, 0], ["Be", "4a", 0, 0, 0.25], ["Be", "8g", 0, 0.2645, 0.25], ["S", "16k", 0.2247, 0.1324, 0.1641]]}}, "notes_on_the_results": {"notes": ["Through its 4 S, Be1 shares edges with 2 Be, and corners with 4 Be (Be–S–Be 114°). Through its 4 S, Be2 shares edges with 3 Be, and corners with 2 Be (Be–S–Be 114°). That count leaves out Rb.", "The relaxed crystal is itself among the listed phases, one built by analogy with a form of Rb₂Zn₃S₄.", "No moments survive from a start with parallel spins.", "The band gap is indirect, from Γ to the zone-boundary point k = (0, 0, 1). The least direct gap lies at the zone-boundary point k = (0, 0, 1). Here k is in the reciprocal axes of the conventional cell."]}, "run_times": {"relaxation_and_ground_state": ["The learned potential PET-MAD, first guess at the structure, which DFT may not use (18 atoms): 15 s on 4 vCPUs (AMD EPYC).", "r²SCAN single point, 2 runs (18 atoms): 17 s (45 k-points, spin-polarised) and 18 s (135 k-points) on 4 vCPUs (Intel Xeon).", "r²SCAN relaxation (18 atoms, 45 k-points, 5 steps): 16 s on 16 vCPUs (Intel Xeon).", "r²SCAN single point with band energies (18 atoms, 45 k-points, bands at 46 k-points): 11 s on 16 vCPUs (Intel Xeon).", "r²SCAN single point with band energies (18 atoms, 45 k-points, bands at 8 k-points): 10 s on 4 vCPUs (Intel Xeon).", "Together these used 11 vCPU-minutes."]}}